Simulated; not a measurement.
{"formula": "Ag3Sc3ZrSe8", "space_group": "R-3m", "property": "relaxed structure and formation energy", "method": {"name": "r²SCAN", "program": "dft", "known_error": "On compounds other than oxides and halides in our tests, it missed measured formation enthalpies by 0.06 eV per atom and volumes by 1.6% on average. Its competing phases and elements may have used any of our builds. Put on one zero, their energies agreed within 0.13 meV per atom in nine of ten, but about one magnetic run in fifty ended in another state."}, "notes": ["A learned potential took the relaxation's first steps, and DFT finished it. No distortion of lower symmetry was looked for, except any that an order of spins or orbitals brings, so the crystal may be unstable against one.", "The hull is built from a list of measured and predicted phases of these elements, in the same method. Most of those were relaxed by a learned potential and then loosely by DFT, which in a few left the potential's cell as it was.", "In our tests the cohesive energies of 22 transition metals missed by 0.4 eV per atom on average, and a compound carries its elements' errors in proportion.", "A label such as Se1 counts that element's sites, in the structure's order.", "Our list of phases has no other structure of this formula, so none was compared.", "r²SCAN puts Cu's and Ag's filled d levels too high, so such a compound's gap is typically 0.6 to 1.1 eV too narrow, and can close."], "values": {"formation_energy_eV_per_atom": -1.306, "energy_above_hull_meV_per_atom": 38, "cohesive_energy_eV_per_atom": 4.41, "band_gap_eV": 1.05, "gap_is_direct": false, "least_direct_gap_eV": 1.2, "density_g_per_cm3": 5.61, "volume_Å3_per_atom": 23.31, "magnetic_order": "none", "dimensions_of_bonding": 3, "is_polar": false, "nearest_neighbours_Å": {"Sc–Se": 2.72, "Zr–Se": 2.72, "Ag–Se": 2.87}, "neighbours": {"Ag": "6 Se (2 at 2.87 and 4 at 2.88 Å) [AgSe₆ octahedron, angles 85 to 95°]", "Sc": "6 Se at 2.72 Å [ScSe₆ octahedron]", "Zr": "6 Se at 2.72 Å [ZrSe₆ octahedron]", "Se1": "3 Sc at 2.72 Å and 3 Ag at 2.87 Å", "Se2": "1 Zr at 2.72 Å, 2 Sc at 2.72 Å and 2 Ag at 2.88 Å"}, "shortest_distances_of_other_pairs_Å": {"Ag–Ag": 3.9, "Sc–Sc": 3.9, "Sc–Zr": 3.9}, "lowest_mixture_of_other_formulas": [{"formula": "AgScSe2", "space_group": "P-3m1", "share_of_atoms": 0.533, "formation_energy_eV_per_atom": -1.281, "structure_is_from": "the Materials Project"}, {"formula": "AgScZrSe4", "space_group": "Imma", "share_of_atoms": 0.467, "formation_energy_eV_per_atom": -1.415, "structure_is_from": "Alexandria"}], "energy_above_that_mixture_meV_per_atom": 38}, "structure": {"cell": {"a": 7.803, "c": 19.894}, "sites": [["Ag", "9d", 0.5, 0, 0.5], ["Sc", "9e", 0.5, 0, 0], ["Zr", "3a", 0, 0, 0], ["Se", "6c", 0, 0, 0.2563], ["Se", "18h", 0.1668, 0.8332, 0.5902]], "relaxed_in": "r²SCAN", "before_relaxation": {"source": "a calculated one from the Alexandria database", "space_group": "R-3m", "cell": {"a": 7.825, "c": 20.059}, "sites": [["Ag", "9d", 0.5, 0, 0.5], ["Sc", "9e", 0.5, 0, 0], ["Zr", "3a", 0, 0, 0], ["Se", "6c", 0, 0, 0.2561], ["Se", "18h", 0.1664, 0.8336, 0.5902]]}}, "notes_on_the_results": {"notes": ["Through its 6 Se, Ag shares edges with 4 Ag, 4 Sc and 2 Zr, and corners with 6 Sc. Through its 6 Se, Sc shares edges with 4 Ag, 4 Sc and 2 Zr, and corners with 6 Ag. Through its 6 Se, Zr shares edges with 6 Ag and 6 Sc.", "The formation energy is relative to fcc Ag, hcp Sc (ferromagnetic in r²SCAN, unlike the real metal; the moments lower that metal by about 40 meV per Sc atom), ω-Zr (lower in r²SCAN than its usual form) and trigonal Se.", "No moments survive from a start with parallel spins.", "The band gap is indirect, from the zone-boundary point k = (0, 0, 1.5) to Γ. The least direct gap lies at the zone-boundary point k = (0, 0, 1.5). Here k is in the reciprocal axes of the conventional cell."]}, "run_times": {"relaxation_and_ground_state": ["The learned potential PET-MAD, first guess at the structure, which DFT may not use (15 atoms): 12 s on 4 vCPUs (AMD EPYC).", "r²SCAN single point, 2 runs (15 atoms): 15 s (3×3×3 k-mesh, spin-polarised) and 18 s (5×5×5 k-mesh) on 4 vCPUs (AMD EPYC).", "r²SCAN relaxation (15 atoms, 3×3×3 k-mesh, 4 steps): 14 s on 4 vCPUs (AMD EPYC).", "r²SCAN single point with band energies, 2 runs (15 atoms, 3×3×3 k-mesh): 15 s (bands at 6 k-points) and 29 s (bands at 40 k-points) on 4 vCPUs (AMD EPYC).", "Together these used 6.9 vCPU-minutes."]}}